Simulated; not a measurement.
{"formula": "HfV2", "space_group": "I4_1/amd", "property": "relaxed structure and ground state", "method": {"name": "PBE0", "program": "dft", "in_general": "The crystal is relaxed with density functional theory in a plane-wave PAW code, using PBE0, a hybrid functional with a quarter of exact exchange, with spin. DFT starts from a learned potential's guess (PET-MAD or PET-OMat) where that lies near the starting structure, and from the starting structure too where the guess goes far. A few collinear magnetic orders are tried wherever a moment survives, and the relaxation keeps the starting symmetry unless such an order lowers it. All this is at 0 K, for perfectly ordered crystals, without zero-point energy, spin–orbit coupling, a Hubbard U or long-range dispersion forces. Here r²SCAN relaxes each crystal first and searches its magnetic orders. PBE0 then relaxes it again on a coarser k-mesh, and its energy is corrected to the usual mesh by the change that r²SCAN shows between the two. In HSE06, where we tested it, that leaves an error of about 2 meV per atom in an insulator, and up to 20 in a metal. Where both functionals give a crystal no moments and a gap of over 0.15 eV, and r²SCAN shows that the coarser mesh displaces its structure, that is corrected in the same way.", "caveats": ["In a magnetic alloy or element, PBE0 has several states of the d orbitals, and one of lower symmetry may lie below this one. In our tests in HSE06 one did in four of eight such metals, by 0.04 to 0.21 eV per atom."]}, "notes": ["PBE0 began from r²SCAN's result, and ran on a coarser k-mesh. Its energy is corrected to the usual mesh by the change that r²SCAN shows between the two, which in a metal leaves it uncertain by 5 to 20 meV per atom."], "structure": {"origin_choice": 2, "cell": {"a": 5.626, "c": 6.611}, "sites": [["Hf", "4a", 0, 0.75, 0.125], ["V", "8d", 0, 0, 0.5]], "relaxed_in": "PBE0", "starting_structure": "a measured one from the Crystallography Open Database", "before_relaxation": {"space_group": "Fd-3m", "origin_choice": 2, "cell": {"a": 7.387}, "sites": [["Hf", "8a", 0.125, 0.125, 0.125], ["V", "16d", 0.5, 0.5, 0.5]]}}, "values": {"volume_Å3_per_atom": 17.44, "density_g_per_cm3": 8.9, "formation_energy_eV_per_atom": -0.139, "band_gap_eV": 0.0, "magnetic_order": "antiferromagnetic", "net_spin_moment_μB_per_formula_unit": 0.0, "largest_atomic_spin_moment_μB": 1.73}, "measured": ["The calculation began from the structure of COD 1538991 (Rapp and Benediktsson, Physics Letters A 74, 449, 1979)."], "notes_on_the_results": {"notes": ["Relaxed HfV₂: space group I4_1/amd, 6 atoms in the primitive cell, 17.44 Å³ per atom, 8.90 g/cm³", "The crystal began in space group Fd-3m with 6 atoms in the primitive cell, and lost some of that symmetry.", "Neighbours: Hf has 12 V (4 at 2.85 and 8 at 3.25 Å) and 4 Hf at 3.26 Å. V has 6 V (4 at 2.59 and 2 at 2.81 Å) and 6 Hf (2 at 2.85 and 4 at 3.25 Å) [icosahedron].", "Formation energy: −0.139 eV per atom, from hcp Hf (space group P6_3/mmc) and bcc V (space group Im-3m, ferromagnetic in the lowest state that our search found in PBE0, unlike the real metal).", "Magnetism: antiferromagnetic, with no net moment. Spins are opposed in half of the V–V pairs at 2.59 Å and in all at 2.81 Å. The moments within atomic spheres, whose radii are about 0.4 of each atom's shortest bond and so grow with it, are V ±1.73 μB. This order is the lowest that a search in r²SCAN found from eight collinear starts. In r²SCAN itself, the best order with opposed spins lies 21 meV per V below parallel spins.", "A second start, with a U on the open shells, didn't converge in at least one of the states that were compared. So a lower state may have been missed, which can lie 0.2 eV per atom below this one. In a magnetic alloy or element, PBE0 has several states of the d orbitals, and one of lower symmetry may lie below this one. In our tests in HSE06 one did in four of eight such metals, by 0.04 to 0.21 eV per atom.", "r²SCAN had relaxed the crystal to 16.77 Å³ per atom.", "Band gap (PBE0): none, so it is a metal."]}, "run_times": {"this_calculation": ["r²SCAN single point, 18 runs: from 3 s (6 atoms, 7×7×7 k-mesh, light settings) to 2.8 min (12 atoms, 216 k-points, spin-polarised, light settings) on 4 vCPUs, summing to 20 min.", "r²SCAN single point, 5 runs (12 atoms, spin-polarised): from 32 s (567 k-points) to 92 s (490 k-points) on 16 vCPUs (Intel Xeon), summing to 5.7 min.", "r²SCAN relaxation, 2 runs (6 atoms, 7×7×7 k-mesh, spin-polarised): 54 s (5 steps) and 2.3 min (8 steps) on 4 vCPUs (Intel Xeon).", "r²SCAN relaxation (6 atoms, 7×7×7 k-mesh, spin-polarised, 8 steps): 15 s on one H100 GPU.", "r²SCAN relaxation, 3 runs (12 atoms, spin-polarised): from 37 s (192 k-points, 3 steps) to 4.8 min (245 k-points, 9 steps) on 16 vCPUs (Intel Xeon), summing to 6.7 min.", "PBE0 single point, 3 runs (spin-polarised): from 2.9 min (6 atoms, 128 k-points) to 27 min (12 atoms, 64 k-points) on 16 vCPUs (Intel Xeon), summing to 50 min.", "PBE0 single point, with its SCF unconverged, 2 runs (6 atoms, 128 k-points, spin-polarised): 29 to 41 s each on 16 vCPUs.", "PBE0 relaxation, 2 runs (spin-polarised): 6.0 min (6 atoms, 128 k-points, 2 steps) and 33 min (12 atoms, 64 k-points, 8 steps) on 16 vCPUs.", "Together these used 29 vCPU-hours and 15 s of an H100."]}}